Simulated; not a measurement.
{"formula": "ZrSnSe3S", "space_group": "Pmn2_1", "property": "Bader charges", "method": {"name": "r²SCAN+rVV10, with Bader's analysis of the density", "program": "our DFT code", "known_error": "In our tests on over 100 crystals, our DFT code's and VASP's mean charges of an element differed by 0.01 e in the median, and by about 0.3 e at most, in perchlorates, where our DFT code's match a calculation with all the electrons."}, "notes": ["Sites are numbered by element in the order of the structure's list, and are given only where an element's atoms differ by 0.05 e or more.", "A Bader charge is not an oxidation state: in a salt it's usually smaller, and in an alloy it also counts how the atoms share the space.", "Our own script averages the atoms' charges, and gives any maximum of the density on a bond between two like atoms of a non-metal or metalloid to those atoms.", "The values leave out spin–orbit coupling."], "caution": "The crystal's structure or ground state is in some doubt; see the notes after the results.", "structure": {"cell": {"a": 3.757, "b": 6.654, "c": 12.349}, "sites": [["Zr", "2a", 0, 0.0731, 0], ["Sn", "2a", 0, 0.4392, 0.4728], ["Se", "2a", 0, 0.4261, 0.1111], ["Se", "2a", 0, 0.7475, 0.8572], ["Se", "2a", 0, 0.7767, 0.3587], ["S", "2a", 0, 0.0866, 0.6029]], "relaxed_in": "r²SCAN+rVV10", "starting_structure": "a calculated one from the Open Quantum Materials Database"}, "values": {"mean_charges_e": {"Zr": 2.11, "Sn": 1.39, "Se": -0.81, "S": -1.07}, "charges_of_unlike_sites_e": {"Se1": -0.78, "Se2": -0.75, "Se3": -0.91}, "mean_basin_volumes_Å3": {"Zr": 13.2, "Sn": 16.5, "Se": 31.7, "S": 29.6}}, "ground_state": {"method": "r²SCAN+rVV10", "program": "our DFT code", "energy_above_hull_meV_per_atom": 74, "magnetic_order": "none"}, "notes_on_the_results": {"notes": ["The remaining notes are on the crystal's structure and ground state.", "In r²SCAN+rVV10, a gap as narrow as this crystal's is often half the real one, or less.", "Spin–orbit coupling takes the ground state's density of states at the Fermi level from 0.00 to 0.04 per eV per atom."]}, "run_times": {"this_property": ["Our DFT code, r²SCAN+rVV10 single point with Bader charges (12 atoms, 300 k-points): 24 s on 16 vCPUs (AMD EPYC)."]}}